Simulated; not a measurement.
{"formula": "BaNiSe2", "space_group": "P4/nmm", "property": "magnetic ordering temperature, exchange couplings and magnons", "method": {"name": "r²SCAN linear response, with a classical Monte Carlo", "program": "The DFT code and UppASD 6.0.2"}, "notes": ["The spins are turned slightly, with all the electrons free to relax, and the energy is mapped on E = −Σ J e·e over pairs of unit vectors, so a positive J favours parallel spins.", "The model leaves out anisotropy, which can hold a collinear order against a small gain.", "The Curie–Weiss temperature is much rougher than an ordering temperature, and can have the wrong sign where couplings compete.", "A coupling's neighbours are the number of such pairs that an atom of its first site has, on average.", "The remaining notes are on the crystal's structure and ground state.", "Without a U, r²SCAN can turn an insulating sulfide or selenide with moments into a metal, as r²SCAN did GaV₄S₈ in our tests, though most such metals had no gap in HSE06 either.", "r²SCAN can give a metal moments that are too large, or that the real one lacks, and can choose the wrong order."], "caution": "Some of these results are doubtful; see the notes after them.", "structure": {"origin_choice": 2, "cell": {"a": 4.659, "c": 9.276}, "sites": [["Ba", "2c", 0.25, 0.25, 0.3014], ["Ni", "2c", 0.25, 0.25, 0.9136], ["Se", "2a", 0.75, 0.25, 0], ["Se", "2c", 0.25, 0.25, 0.6538]], "relaxed_in": "r²SCAN", "starting_structure": "a calculated one from the Open Quantum Materials Database"}, "values": {"neel_temperature_K": null, "mean_field_temperature_K": null, "curie_weiss_temperature_K": -255, "model_keeps_the_order": false, "magnon_bandwidth_meV": null, "mean_spins_with_what_they_induce_μB": {"Ni": 1.18}, "chief_couplings": [{"pair": "Ni–Ni", "distance_Å": 3.66, "neighbours": 2, "spins": "opposed", "J_meV": -18.6}, {"pair": "Ni–Ni", "distance_Å": 3.66, "neighbours": 2, "spins": "parallel", "J_meV": -0.3}, {"pair": "Ni–Ni", "distance_Å": 4.66, "neighbours": 4, "spins": "opposed", "J_meV": -13.8}, {"pair": "Ni–Ni", "distance_Å": 6.59, "neighbours": 2, "spins": "parallel", "J_meV": 2.1}, {"pair": "Ni–Ni", "distance_Å": 6.59, "neighbours": 2, "spins": "parallel", "J_meV": -1.6}, {"pair": "Ni–Ni", "distance_Å": 7.54, "neighbours": 4, "spins": "opposed", "J_meV": 4.4}, {"pair": "Ni–Ni", "distance_Å": 7.54, "neighbours": 4, "spins": "parallel", "J_meV": 1.2}, {"pair": "Ni–Ni", "distance_Å": 9.28, "neighbours": 2, "spins": "parallel", "J_meV": 1.2}, {"pair": "Ni–Ni", "distance_Å": 11.98, "neighbours": 4, "spins": "parallel", "J_meV": -0.7}, {"pair": "Ni–Ni", "distance_Å": 11.98, "neighbours": 4, "spins": "opposed", "J_meV": 0.2}]}, "ground_state": {"method": "r²SCAN", "program": "dft", "energy_above_hull_meV_per_atom": 35, "magnetic_order": "antiferromagnetic"}, "notes_on_the_results": {"notes": ["In this calculation it is a metal.", "All of one atom's couplings add up to: Ni +72.3 meV. In such a sum each counts as positive where it favours this order. The model fades them out between 12 and 24 Å, and each sum is of the faded ones, though the chief couplings are given whole. Pairs that the crystal's symmetry relates have different couplings in this order, which no Heisenberg model on a rigid lattice would give. One cause may be that the order strains the cell, so that the pairs' lengths differ from those listed by up to 0.02 Å. The couplings are therefore averaged, and then add up to: Ni +52.2 meV. In the model, parallel spins lie 59 meV per spin above this order, with the structure held.", "Cooled in UppASD, the model ends in a spiral or canted state, 2.4 meV per spin below this order. That gain is 8.3% of the cooled state's energy. In that state the Ni–Ni pairs at 3.66 Å that are parallel in this order have a mean cosine of −1.00, and the Ni–Ni pairs at 3.66 Å that are opposed in this order have a mean cosine of +0.77. That is for the averaged couplings. With those that were calculated, a small turn lowers this order's energy markedly, so a canted state or another order may lie lower.", "In a classical Monte Carlo (UppASD) the cooled state orders at 103 K, against 219 K in mean field. Since that state isn't the collinear order that was calculated, neither of its temperatures is given as a value. Couplings from small turns may not hold so far from the calculated order, so they suggest only that turning some spins would lower it. Moments this small change their size as they turn, which the model leaves out, so the temperatures may be wrong by a factor of two or more.", "The response is on a k-mesh of 216 points, with a smearing of 0.1 eV.", "A metal's distant couplings converge slowly. In our test on 142 metals of up to 16 atoms, by the force theorem, a k-mesh 1.5 times as fine, with the couplings faded out by 36 Å, changed the mean-field temperature by a median 1%. It changed those stiffnesses and magnon speeds that we would give as values by a median 3%, and one in ten by over 14%, and it reversed the order's stability against small turns in 9 of the metals.", "The remaining notes are on the crystal's structure and ground state.", "In its magnetic order, a distortion strains the crystal by up to 0.3%, which is averaged out in the structure that is given."]}, "run_times": {"this_property": ["r²SCAN single point (16 atoms, 36 k-points, spin-polarised, light settings): 17 s on 4 vCPUs (AMD EPYC).", "r²SCAN single point with exchange couplings (16 atoms, 216 k-points, spin-polarised): 6.9 min on 16 vCPUs (Intel Xeon).", "UppASD, classical Heisenberg Monte Carlo temperature scan with the model's ground state (4 spins and 1,192 couplings per cell, supercells of some thousands of spins): 8.2 min on 2 vCPUs (AMD EPYC).", "Together these used 2.1 vCPU-hours."]}}